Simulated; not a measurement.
{"formula": "SrPd2Zn3", "space_group": "Cmcm", "property": "Bader charges", "method": {"name": "r²SCAN, with Bader's analysis of the density", "program": "our DFT code", "known_error": "In our tests on over 100 crystals, our DFT code's and VASP's mean charges of an element differed by 0.01 e in the median, and by about 0.3 e at most, in perchlorates, where our DFT code's match a calculation with all the electrons."}, "notes": ["Sites are numbered by element in the order of the structure's list, and are given only where an element's atoms differ by 0.05 e or more.", "A Bader charge is not an oxidation state: in a salt it's usually smaller, and in an alloy it also counts how the atoms share the space.", "Our own script averages the atoms' charges, and gives any maximum of the density on a bond between two like atoms of a non-metal or metalloid to those atoms.", "Electrons between the atoms, as in an electride, count as an atom's unless the density has a maximum there."], "values": {"mean_charges_e": {"Sr": 1.39, "Pd": -0.77, "Zn": 0.05}, "charges_of_unlike_sites_e": {"Zn1": 0.12, "Zn2": 0.01}, "mean_basin_volumes_Å3": {"Sr": 20.1, "Pd": 21.5, "Zn": 17.0}}, "structure": {"cell": {"a": 10.019, "b": 8.131, "c": 5.602}, "sites": [["Sr", "4c", 0, 0.1681, 0.25], ["Pd", "8e", 0.2903, 0, 0], ["Zn", "4c", 0, 0.566, 0.25], ["Zn", "8g", 0.1878, 0.7731, 0.25]], "relaxed_in": "r²SCAN", "starting_structure": "a calculated one from the Alexandria database"}, "ground_state": {"method": "r²SCAN", "program": "our DFT code", "energy_above_hull_meV_per_atom": 23, "magnetic_order": "none"}, "notes_on_the_results": {"notes": ["The remaining notes are on the crystal's structure and ground state.", "The crystal lies 23 meV per atom above another structure of this formula, one built by analogy with a form of CaNi₂Zn₃, in space group P6/mmm."]}, "run_times": {"this_property": ["Our DFT code, r²SCAN single point with Bader charges (12 atoms, 420 k-points): 17 s on 16 vCPUs (Intel Xeon)."]}}